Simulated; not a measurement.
{"formula": "HfB2", "space_group": "P6/mmm", "property": "phonon spectrum", "method": {"name": "harmonic phonons by finite displacements in r²SCAN", "program": "The DFT code for the forces and phonopy 4.13 for the interpolation, with our own scripts for the force constants and sums", "known_error": "In our tests on crystals that r²SCAN makes metals without moments, the entropy at 298 K was typically 2% from the measured one and at worst 13% too low (13 crystals), the highest optical frequency at Γ, without any longitudinal shift, typically 4% and at worst 14% (14), and the zone's boundary wasn't tested."}, "notes": ["The force constants are from frozen waves at 12 distinct wavevectors, on a superlattice that is at least 12 Å across.", "The electrons are smeared by 0.15 eV, which weakens any anomaly that comes from the Fermi surface.", "The sums over the modes are given whether or not the crystal survives to each temperature, and leave out anharmonicity, thermal expansion and the electrons' part.", "The k-points can move a metal's low modes far: in our tests a denser mesh raised one by half in one metal, and made a large imaginary one real in another.", "An instability that the Fermi surface causes between the calculated wavevectors could be missed, as could a weak one to a uniform strain.", "The Debye temperature is that of a Debye spectrum with the same mean frequency, and can lie far from the usual one, which rests on the sound waves.", "The dispersion's lines are in the reciprocal axes of the conventional cell, and run from Γ up to the wave that doubles the primitive cell. A point with * is interpolated, which is least sure for the lowest branches, and can make a real mode imaginary.", "The values leave out spin–orbit coupling."], "structure": {"cell": {"a": 3.136, "c": 3.479}, "sites": [["Hf", "1a", 0, 0, 0], ["B", "2d", "1/3", "2/3", 0.5]], "relaxed_in": "r²SCAN", "starting_structure": "a measured one from the Crystallography Open Database"}, "values": {"has_imaginary_modes": false, "highest_frequency_cm-1": 826, "optical_frequencies_at_gamma_cm-1": [446, 446, 470, 538, 814, 814], "frequencies_at_zone_boundary_cm-1": {"A": [153, 153, 174, 422, 422, 512, 641, 822, 822], "M": [166, 172, 212, 529, 544, 544, 733, 736, 763], "L": [167, 185, 193, 530, 565, 618, 702, 754, 763]}, "dispersion_cm-1": {"(ζ, 0, 0)": {"ζ = 0": [0, 0, 0, 446, 446, 470, 538, 814, 814], "ζ = 1/8*": [72, 72, 102, 456, 474, 481, 547, 801, 821], "ζ = 1/4": [127, 128, 166, 483, 507, 557, 557, 772, 826], "ζ = 3/8*": [157, 161, 200, 515, 531, 553, 661, 744, 806], "ζ = 1/2": [166, 172, 212, 529, 544, 544, 733, 736, 763]}, "(ζ, ζ, 0)": {"ζ = 0": [0, 0, 0, 446, 446, 470, 538, 814, 814], "ζ = 1/6*": [139, 141, 178, 509, 516, 558, 575, 773, 814], "ζ = 1/4": [172, 173, 203, 542, 551, 586, 649, 761, 773], "ζ = 1/3*": [182, 195, 195, 549, 549, 659, 679, 679, 785], "ζ = 1/2": [166, 172, 212, 529, 544, 544, 733, 736, 763]}, "(0, 0, ζ)": {"ζ = 0": [0, 0, 0, 446, 446, 470, 538, 814, 814], "ζ = 1/8*": [58, 58, 77, 443, 443, 478, 564, 817, 817], "ζ = 1/4": [107, 107, 135, 435, 435, 495, 610, 822, 822], "ζ = 3/8*": [141, 141, 165, 426, 426, 508, 636, 822, 822], "ζ = 1/2": [153, 153, 174, 422, 422, 512, 641, 822, 822]}}, "density_of_states": {"bin_width_cm-1": 50, "percent_of_modes": [0, 1, 5, 25, 2, 0, 0, 0, 1, 4, 13, 14, 7, 4, 4, 14, 5]}, "mean_frequency_cm-1": 480, "mean_frequency_by_element_cm-1": {"Hf": 172, "B": 634}, "debye_temperature_of_the_mean_frequency_K": 920, "widest_gap_cm-1": 210, "branch_groups": [{"branches": 3, "range_cm-1": [0, 212], "kinetic_energy_percent": {"Hf": 99}}, {"branches": 6, "range_cm-1": [422, 826], "kinetic_energy_percent": {"B": 99}}], "zero_point_energy_meV_per_atom": 89.2, "vibrational_free_energy_meV_per_atom": {"50 K": 89, "100 K": 88, "200 K": 82, "298 K": 71, "600 K": 4, "1000 K": -136}, "vibrational_entropy_J_per_K_mol_atoms": {"50 K": 0.5, "100 K": 3.0, "200 K": 8.6, "298 K": 14.1, "600 K": 27.6, "1000 K": 39.3}, "isochoric_heat_capacity_J_per_K_mol_atoms": {"50 K": 1.8, "100 K": 5.5, "200 K": 11.3, "298 K": 16.0, "600 K": 21.9, "1000 K": 23.8}, "isochoric_specific_heat_at_298_K_J_per_g_K": 0.239, "mean_on_site_force_constant_N_per_m": {"Hf": 336, "B": 265}, "rms_displacement_along_one_axis_at_298_K_Å": {"Hf": 0.042, "B": 0.057}, "rms_displacement_along_one_axis_at_0_K_Å": {"Hf": 0.024, "B": 0.051}, "rms_displacement_by_axis_at_298_K_Å": {"Hf": {"c": 0.043, "perpendicular to c": 0.041}, "B": {"c": 0.061, "perpendicular to c": 0.055}}}, "measured": ["Measured: Debye temperature 499 K (calorimetric, low temperature, acoustic modes only convention, low-temperature heat capacity).", "Measured: Debye temperature 499 K (calorimetric, low-temperature heat capacity).", "Measured: heat capacity 11.89 cal/(mol K) (293 K).", "Measured: heat capacity 49.44 J/(mol K) (295.76 K, zone-refined sample).", "Measured: heat capacity 49.45 J/(mol K) (AlB2 type).", "Measured: standard entropy 42.9 J/(mol K), or 14.3 J/(K·mol of atoms) (hexagonal, 298 K).", "Measured: standard entropy 10.2 cal/(mol K), or 14.2 J/(K·mol of atoms) (298 K)."], "ground_state": {"method": "r²SCAN", "program": "dft", "energy_above_hull_meV_per_atom": 0, "magnetic_order": "none"}, "notes_on_the_results": {"notes": ["The zone's boundary is listed only where a wave doubles the cell. The softest mode there has 100% of its kinetic energy on Hf, and moves the atoms mostly perpendicular to c. Hf moves furthest."]}, "run_times": {"this_property": ["r²SCAN single point (3 atoms, 20×20×20 k-mesh): 12 s on 4 vCPUs (Intel Xeon).", "r²SCAN single point, 26 runs: from 12 s (3 atoms, 20×20×20 k-mesh) to 2.6 min (12 atoms, 2,000 k-points) on 16 vCPUs, summing to 25 min.", "phonopy, phonon spectrum and thermal properties from given force constants (3 atoms): 1 s on 4 vCPUs (Intel Xeon).", "phonopy, phonon density of states from given force constants (3 atoms): 1 s on 4 vCPUs (Intel Xeon).", "phonopy, phonon dispersion from given force constants (3 atoms): 1 s on 4 vCPUs (Intel Xeon).", "Together these used 6.7 vCPU-hours."]}}